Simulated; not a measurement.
{"formula": "Sc6Ga2CO", "space_group": "P4/mmm", "property": "orbital make-up of the electronic states", "method": {"name": "r²SCAN, with Löwdin's projections of the states", "program": "our DFT code", "known_error": "In our tests on 61 crystals, our DFT code and VASP agreed within 0.05 eV on a centre and 1 point on a share nine times in ten, but another choice of orbitals often changes a share by 10 to 60% of itself, and typically moves a centre by 0.1 eV, or by 0.3 for an early metal's d and 0.7 for a metal's p."}, "notes": ["Our DFT code projects the states on free atoms' orbitals, made orthogonal by Löwdin's method, and our own script averages over energy, so counts and shares are approximate.", "A shell's centre is the mean energy of the middle 80% of its filled states, over all its element's atoms, and its marks are the means around their 10% and 90% points. Its count includes its share of the bonds, so a formally empty shell has one too.", "What a shell has below the lowest energy that is counted, as in the 2s bands of N, O and F, is left out, so its count can be short.", "Energies are from the Fermi level, and states are counted down to −12 eV, or −17 for Ga 4s. A shell may have gaps between its marks, so its centre is a mean and needn't be a level. Weight in a distant band can pull a mark far out, and the centre too.", "Densities of states are of both spins, and are converged to about 5%, except beside narrow peaks and in dips. Those at the Fermi level are averaged over about 0.1 eV, so beside a steep edge they take in its tail.", "The rest of the states lies in shells that aren't named, such as most elements' outer s, or in no orbital, as between the atoms. Most metals' empty p shells aren't projected on, so their neighbours' counts and shares take in part of that weight.", "The d shell of Sc is wide enough to take in part of the neighbours' states, so its weight in the filled states and at the Fermi level can be too high."], "structure": {"cell": {"a": 4.404, "c": 8.801}, "sites": [["Sc", "2e", 0, 0.5, 0.5], ["Sc", "2f", 0, 0.5, 0], ["Sc", "2g", 0, 0, 0.2495], ["Ga", "2h", 0.5, 0.5, 0.2555], ["C", "1a", 0, 0, 0], ["O", "1b", 0, 0, 0.5]], "relaxed_in": "r²SCAN", "starting_structure": "a calculated one from the Alexandria database"}, "values": {"filled_shells": {"Sc 3d": {"electrons_per_atom": 1.8, "centre_eV": -2.27, "lower_mark_eV": -6.8, "upper_mark_eV": -0.3}, "Ga 4s": {"electrons_per_atom": 1.3, "centre_eV": -6.63, "lower_mark_eV": -7.6, "upper_mark_eV": -5.2}, "Ga 4p": {"electrons_per_atom": 2.9, "centre_eV": -2.06, "lower_mark_eV": -3.7, "upper_mark_eV": -1.3}, "C 2p": {"electrons_per_atom": 3.5, "centre_eV": -2.94, "lower_mark_eV": -4.0, "upper_mark_eV": -1.9}, "O 2p": {"electrons_per_atom": 4.9, "centre_eV": -7.13, "lower_mark_eV": -7.8, "upper_mark_eV": -6.4}}, "states_at_the_fermi_level_per_eV_per_atom": 0.52, "mean_states_per_eV_per_atom_in_ranges_from_the_fermi_level": {"−1.5 to 0 eV": 0.42, "−0.3 to 0 eV": 0.41, "0 to 0.3 eV": 0.56, "0 to 1.5 eV": 0.9}, "shares_at_the_fermi_level_percent": {"Sc 3d": 93, "Ga 4p": 1, "C 2p": 1, "the rest": 4}, "states_at_the_fermi_level_per_eV_per_atom_of_its_element": {"Sc 3d": 0.81, "Ga 4s": 0.002, "Ga 4p": 0.036, "C 2p": 0.042, "O 2p": 0.024}}, "ground_state": {"method": "r²SCAN", "program": "our DFT code", "energy_above_hull_meV_per_atom": 23, "magnetic_order": "none"}, "notes_on_the_results": {"notes": ["Within 1.5 eV of the Fermi level the density of states, per eV and atom and averaged over about 0.1 eV, is highest (1.53) at +1.20 eV. Within 1.5 eV of the Fermi level it is lowest (0.045) at −0.75 eV.", "The remaining notes are on the crystal's structure and ground state.", "The crystal lies 23 meV per atom above another structure of this formula, one built by analogy with a form of Sc₆Al₂CO, in space group Fm-3m."]}, "run_times": {"this_property": ["Our DFT code, r²SCAN single point with density of states (10 atoms, 256 k-points, 1,800-point k-mesh for the density of states): 18 s on 16 vCPUs (AMD EPYC)."]}}